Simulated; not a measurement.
{"formula": "Tl2ZnSnS4", "space_group": "I-42m", "property": "electric field gradients and quadrupole couplings", "method": {"name": "r²SCAN+rVV10", "program": "dft", "known_error": "In our tests on 74 crystals, 83 quadrupole couplings of various elements lay typically 10% from the measured ones, and within 25% four times in five, though small ones can be far off."}, "notes": ["The gradients are for atoms at rest. Vzz is the tensor's principal value of largest size. A coupling is the size of eQVzz/h, for the isotope's tabulated quadrupole moment Q (Stone, IAEA, INDC(NDS)-0833, 2021).", "Spin–orbit coupling is left out, which can move the gradients at and beside Tl and Sn. In our tests it moved some heavy elements' by next to nothing, and Bi's in Bi₂Se₃ by over half.", "We haven't compared a gradient at Tl with measurement, so the known error doesn't cover it.", "The remaining notes are on the crystal's structure and ground state.", "Without spin–orbit coupling, a narrow gap in r²SCAN+rVV10 of a compound of Sb, Te, Hg or Tl can be too wide as well as too narrow.", "With spin–orbit coupling a gap in r²SCAN+rVV10 is usually too narrow, so it needn't be nearer the real one than the gap without."], "caution": "Some of these results are doubtful; see the notes after them.", "values": {"sites": {"Tl": {"Vzz_1e21_V_per_m2": 1.22, "asymmetry": 0.92}, "Zn": {"Vzz_1e21_V_per_m2": -2.05, "asymmetry": 0.0, "Vzz_axis": "along c", "isotope": "67Zn", "quadrupole_coupling_size_MHz": 6.04, "highest_NQR_line_MHz": 1.81}, "Sn": {"Vzz_1e21_V_per_m2": -5.32, "asymmetry": 0.0}, "S": {"Vzz_1e21_V_per_m2": 11.4, "asymmetry": 0.37, "isotope": "33S", "quadrupole_coupling_size_MHz": 19.0, "highest_NQR_line_MHz": 9.74}}}, "structure": {"cell": {"a": 7.788, "c": 6.404}, "sites": [["Tl", "4c", 0, 0.5, 0], ["Zn", "2a", 0, 0, 0], ["Sn", "2b", 0, 0, 0.5], ["S", "8i", 0.1624, 0.1624, 0.2465]], "relaxed_in": "r²SCAN+rVV10", "starting_structure": "a calculated one, made by putting other elements into a structure from the Materials Project or the Crystallography Open Database and relaxing it with the learned potential PET-OMat"}, "ground_state": {"method": "r²SCAN+rVV10", "program": "dft", "energy_above_hull_meV_per_atom": 30, "magnetic_order": "none"}, "notes_on_the_results": {"notes": ["Where the asymmetry is near 1, Vzz's sign and axis say little."]}, "run_times": {"this_property": ["r²SCAN+rVV10 single point with electric field gradients (8 atoms, 192 k-points): 37 s on 4 vCPUs (Intel Xeon)."]}}